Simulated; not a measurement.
{"about": "The threshold displacement energy is the least kinetic energy that one atom of a crystal has to be given for a defect to be left behind. It decides which ions and electrons damage the crystal in plasma etching, ion implantation and electron microscopy, and it depends strongly on the direction of the kick.", "case": "C, bonded to 4 C, in C (diamond structure), kicked in one direction (random direction 5, along [−1 −0.32 −0.49], 54° from pointing at a bonded neighbour)", "series": ["Displacing C, bonded to 4 C, in C (diamond structure), as the kick's direction (indexed in cubic axes) changes", "Displacing an atom A, bonded to 4 A, in crystals A of the diamond structure, with the kick's direction fixed (random direction 5, along [−1 −0.32 −0.49], 54° from pointing at a bonded neighbour), as the crystal changes"], "method": "Born–Oppenheimer molecular dynamics in r²SCAN, in VASP (plane waves to 400 eV, the PAW files C_GW_new, the Γ point alone, no spin, and Gaussian smearing of 0.1 eV), in a cell of 184 atoms at the lattice constants of r²SCAN. One atom of the relaxed crystal is given the kick, and our own velocity Verlet integrator moves the atoms on VASP's forces. Friction on the half of the atoms that lie farthest from the kick stands in for the rest of the crystal. A trajectory ends once every atom is back on a site of its own element, though not necessarily its first one, or once the damage has stopped changing. What is left is then relaxed, and counts as damage if an atom is still out of place and the cell lies over 0.5 eV above the perfect one. The kick is raised in strides of 20%, or more while no atom gets far, and the first stride that leaves damage is halved. Where an atom first went over 1.8 bonds and came back, at under two thirds of the threshold, the kicks 9.5% on either side are tried too.", "limits": "The nuclei are classical and start at rest, with no thermal or zero-point motion, which would blur the threshold. The electrons stay in their lowest state without spin, so excited states and doping play no part. The cell as a whole is neutral, though a vacancy and an interstitial in it can take opposite charges. Damage counts as lasting if it's still there at the end, however small the barrier to its healing, so much of it may not survive at room temperature. A stronger kick doesn't always leave more damage, and a narrow window of damage can be missed between the kicks that were tried, or below them.", "tests_of_the_method": "The cell's size, the friction and the rules for ending a trajectory were tested without DFT, on 180 thresholds in eight classical models of Si, diamond, SiC, GaN, CdTe, quartz and MgO, against longer runs in cells of about 4,000 atoms with no friction, and with the damage relaxed in both. Of the thresholds for any damage, 60% were the same and 86% within 20%, but 8% differed by over a factor of 1.5, and those for a vacancy and an interstitial did about as well. In the same models a search in steps of 9.5% found a lower window of damage in a tenth of the cases, a median 30% lower. The PAW files' errors at short range are from two free atoms' energy in r²SCAN, in VASP at 400 eV, less that with all electrons, in PySCF. Of 24 relaxed vacancy–interstitial pairs that were drawn at random (in Al2O3, AlN, GaAs, Ge, MgO, Si3N4, SiC, SiGe, SiO2), and run for 0.5 ps at about 250 K, 24 lasted. ", "lab_check": "In tetrahedral semiconductors this method passed its check against measurements. It sets r²SCAN's least threshold for a vacancy and an interstitial, over 10 to 16 directions, against one study's least threshold for each atom, as measured by irradiation with electrons: Si in Si, 10.4 against 12.9 eV (−19%, Loferski and Rappaport, Phys. Rev. 111, 432 (1958)); Ge in Ge, 9.52 against 14.5 eV (−34%, Loferski and Rappaport, Phys. Rev. 111, 432 (1958)); C in diamond, 31.1 against 35 eV (−11%, Phys. Rev. B 14, 3690 (1976)); C in SiC (3C), 18 against 21 eV (−14%, Limoge, C. R. Physique 9, 370 (2008)); As in GaAs, 10.4 against 10 eV (+4%, Barry et al., IEEE Trans. Nucl. Sci. 37, 1726 (1990)); P in InP, 10.4 against 8 eV (+30%, Massarani and Bourgoin, Phys. Rev. B 34, 2470 (1986)); Ga in GaN, 23.7 against 19 eV (+25%, IEEE Trans. Nucl. Sci. (2002)). The median error is 19%, against a pass mark of 25%. Of the 13 pairs whose measured values differ by a factor of 1.5 or more, 11 are in the right order, against a mark of 80%, and the error in their log ratios is 32% of those ratios' size, against a mark of 50%. Our rule for an empty site was changed after InP's first results had been seen. That is 7 of the 14 atoms that were planned, and the rest were left out for their cost and their little use in chips. Indium in InP wasn't among them, as its two measurements disagree (3 to 4 eV, and 6.7), but our 10.4 eV is at least 55% over both, and with 6.7 the pairs' order would just miss its mark. Our damage may be among any element and has to last only a picosecond or less, whereas a measurement is put down to one element, and sees only defects that last far longer.", "crystal_in_r²SCAN": {"name": "C (diamond structure)", "axes_in_which_directions_are_indexed_Å": {"a": [3.558, 0.0, 0.0], "b": [0.0, 3.558, 0.0], "c": [0.0, 0.0, 3.558]}, "volume_per_atom_Å³": 5.63, "masses_Da": {"C": 12.01}, "shortest_distance_between_the_supercell's_images_Å": 11.0, "the_struck_atom's_bonds_Å": {"C": [1.54, 1.54, 1.54, 1.54]}, "the_struck_atom's_Bader_charge": 0.0, "mean_Bader_charges": {"C": 0.0}}, "direction": {"name": "random direction 5, along [−1 −0.32 −0.49], 54° from pointing at a bonded neighbour", "unit_vector": [-0.863, -0.278, -0.423], "atoms_near_its_line": [{"element": "C", "ahead_Å": 0.64, "aside_Å": 1.4}, {"element": "C", "ahead_Å": 0.9, "aside_Å": 1.25}, {"element": "C", "ahead_Å": 2.03, "aside_Å": 1.49}, {"element": "C", "ahead_Å": 2.29, "aside_Å": 1.05}, {"element": "C", "ahead_Å": 2.92, "aside_Å": 0.38}, {"element": "C", "ahead_Å": 4.31, "aside_Å": 0.6}]}, "threshold_displacement_energy_in_r²SCAN": {"for_any_lasting_damage": {"eV": 41.0, "between_eV": [39.1, 42.8]}, "for_a_vacancy_and_an_interstitial": {"eV": 41.0, "between_eV": [39.1, 42.8]}, "about": "Each is the middle of the two kicks that it lies between. The second needs an empty site: one that is left over when as many sites as possible are each given an atom of their own, within 0.8 of their shortest bond, or 0.65 for an atom of another element that has a nearer site. The second is usually sought up to three times the first, or 153 eV. The first also counts switched bonds and swapped atoms, if they cost over 0.5 eV. Either counts damage among any of the crystal's elements, and not only the struck one."}, "kicks_tried_in_r²SCAN": [{"kick_eV": 11.9, "outcome": "no damage: the crystal healed", "farthest_move_of_the_struck_atom_Å": 0.96, "most_kinetic_energy_of_another_atom_eV": 1.7, "fs": 40, "steps": 28, "drift_in_energy_as_percent_of_the_kick": 1.6}, {"kick_eV": 17.2, "outcome": "no damage: the crystal healed", "farthest_move_of_the_struck_atom_Å": 1.31, "most_kinetic_energy_of_another_atom_eV": 2.3, "fs": 44, "steps": 35, "drift_in_energy_as_percent_of_the_kick": 1.0}, {"kick_eV": 20.6, "outcome": "no damage: the crystal healed", "farthest_move_of_the_struck_atom_Å": 1.56, "most_kinetic_energy_of_another_atom_eV": 1.7, "fs": 73, "steps": 52, "drift_in_energy_as_percent_of_the_kick": 0.4}, {"kick_eV": 24.8, "outcome": "no damage: the crystal healed", "farthest_move_of_the_struck_atom_Å": 1.87, "most_kinetic_energy_of_another_atom_eV": 3.5, "fs": 73, "steps": 49, "drift_in_energy_as_percent_of_the_kick": 0.1}, {"kick_eV": 29.7, "outcome": "no damage: the crystal healed", "farthest_move_of_the_struck_atom_Å": 2.39, "most_kinetic_energy_of_another_atom_eV": 4.5, "fs": 168, "steps": 91, "drift_in_energy_as_percent_of_the_kick": 1.5}, {"kick_eV": 35.7, "outcome": "no damage: the crystal healed", "farthest_move_of_the_struck_atom_Å": 2.89, "most_kinetic_energy_of_another_atom_eV": 8.2, "fs": 115, "steps": 81, "drift_in_energy_as_percent_of_the_kick": 1.4}, {"kick_eV": 39.1, "outcome": "no damage: the crystal healed", "farthest_move_of_the_struck_atom_Å": 3.16, "most_kinetic_energy_of_another_atom_eV": 10.8, "fs": 116, "steps": 98, "drift_in_energy_as_percent_of_the_kick": 0.0}, {"kick_eV": 42.8, "outcome": "damage (empty sites: 1 C; atoms between sites or sharing one: 2 C)", "farthest_move_of_the_struck_atom_Å": 3.36, "most_kinetic_energy_of_another_atom_eV": 13.7, "stored_energy_eV": 20.67, "fs": 165, "steps": 102, "drift_in_energy_as_percent_of_the_kick": -0.3}], "course_of_the_weakest_damaging_kick_in_r²SCAN": {"kick_eV": 42.8, "columns": ["fs", "the struck atom's distance from its site, Å", "its kinetic energy, eV", "the cell's potential energy, eV"], "rows": [[2.15, 0.55, 37.42, 5.37], [3.47, 0.86, 32.23, 10.36], [4.88, 1.17, 27.79, 14.4], [7.48, 1.68, 20.17, 21.15], [11.21, 2.19, 4.42, 26.69], [15.86, 2.43, 1.55, 26.33], [24.88, 2.87, 1.72, 35.32], [36.68, 3.32, 1.43, 32.06], [53.62, 3.06, 0.18, 31.26], [81.84, 2.94, 0.14, 29.92], [120.42, 3.09, 0.12, 29.07]], "highest_potential_energy": {"eV": 35.43, "as_percent_of_the_kick": 83, "fs": 26.5, "the_struck_atom's_distance_from_its_site_Å": 2.95}, "most_kinetic_energy_of_another_atom": {"element": "C", "eV": 13.68, "fs": 13.6}, "closest_approaches_Å": {"C–C": 1.01}, "error_of_the_PAW_files_for_two_free_atoms_that_close_as_percent_of_the_kick": {"C–C": 0.1}}, "what_it_leaves_in_r²SCAN": {"kick_eV": 42.8, "the_struck_atom_ends": "on another site of its own element, 3.1 Å from its start", "empty_sites": [{"element": "C", "from_the_struck_atom's_site_Å": 0.0}], "atoms_out_of_place": 2, "those_atoms": [{"atom": "another C (number 5)", "moved_Å": 1.64, "nearest_site": "C", "from_that_site_Å": 0.98, "from_the_nearest_empty_site_or_its_periodic_image_Å": 4.15, "shares_that_site_with_number": 15, "neighbours_Å": [["C", 1.36], ["C", 1.38], ["C", 1.53], ["C", 1.55]]}, {"atom": "another C (number 15)", "moved_Å": 0.46, "nearest_site": "C", "from_that_site_Å": 0.46, "from_the_nearest_empty_site_or_its_periodic_image_Å": 4.59, "shares_that_site_with_number": 5, "neighbours_Å": [["C", 1.36], ["C", 1.41], ["C", 1.46]]}], "atoms_that_took_a_like_atom's_site": 1, "stored_energy_eV": 20.67, "stored_as_percent_of_the_kick": 48}, "energies_by_method": {"about": "Single points in VASP, without spin, on the r²SCAN structures from the kick of 42.8 eV, each less the perfect cell's energy in the same method. They show how far the methods agree on the energies behind the threshold, and aren't thresholds themselves.", "potential_energy_of_its_highest_frame": {"r²SCAN": {"eV": 35.43}, "PBEsol": {"eV": 33.62, "percent_over_r²SCAN": -5.1}, "RPBE": {"eV": 34.16, "percent_over_r²SCAN": -3.6}, "HSE06": {"eV": 36.5, "percent_over_r²SCAN": 3.0}, "with_other_settings": {"r²SCAN on four k-points": {"eV": 35.39, "percent_over_r²SCAN": -0.1}, "r²SCAN at 900 eV, with the PAW files C_h_GW": {"eV": 35.41, "percent_over_r²SCAN": -0.1}}, "the_methods_agree_on_its_sign": true}, "energy_stored_in_the_relaxed_damage": {"r²SCAN": {"eV": 20.67}, "PBEsol": {"eV": 19.63, "percent_over_r²SCAN": -5.0}, "RPBE": {"eV": 20.0, "percent_over_r²SCAN": -3.2}, "HSE06": {"eV": 21.4, "percent_over_r²SCAN": 3.5}, "with_other_settings": {"r²SCAN on four k-points": {"eV": 20.88, "percent_over_r²SCAN": 1.0}, "r²SCAN at 900 eV, with the PAW files C_h_GW": {"eV": 20.69, "percent_over_r²SCAN": 0.1}}, "the_methods_agree_on_its_sign": true}, "spin": "In r²SCAN, from parallel moments on the atoms around the damage, spin lowers its energy by 0.30 eV (1%), with a net moment of 2.0 μB."}, "projectiles_from_r²SCAN's_threshold_for_any_damage": {"about": "The least energy with which each could hand a free atom of this element 41.0 eV, in one head-on collision. These aren't a real ion's thresholds: it loses energy on its way in and pushes on several atoms at once, but in a compound can hand on more by way of another element's atom.", "ions_eV": {"H": 143.0, "He": 54.7, "B": 41.1, "F": 43.2, "Ar": 57.7, "As": 86.1, "Xe": 133.0}, "electron_keV": 189.0}, "structures": {"about": "Lengths are in Å, positions are Cartesian, and atoms are counted from 0.", "primitive_cell": {"symbols": ["C", "C"], "cell": [[0.0, 1.7788, 1.7788], [1.7788, 0.0, 1.7788], [1.7788, 1.7788, 0.0]], "positions": [[2.6682, 2.6682, 2.6682], [0.0, 0.0, 0.0]]}, "struck_atom_of_the_primitive_cell": 0, "supercell_in_primitive_vectors": [[-5, 2, 3], [3, 3, -2], [-4, 2, -2]], "struck_atom_of_the_supercell": {"number": 0, "starts_at": [11.562, -9.783, -4.447]}, "supercell_after_the_kick_of_42.8_eV": {"symbols": ["C", "C", "C", "C", "C", "C", "C", "C", "C", "C", "C", "C", "C", "C", "C", "C", "C", "C", "C", "C", "C", "C", "C", "C", "C", "C", "C", "C", "C", "C", "C", "C", "C", "C", "C", "C", "C", "C", "C", "C", "C", "C", "C", "C", "C", "C", "C", "C", "C", "C", "C", "C", "C", "C", "C", "C", "C", "C", "C", "C", "C", "C", "C", "C", "C", "C", "C", "C", "C", "C", "C", "C", "C", "C", "C", "C", "C", "C", "C", "C", "C", "C", "C", "C", "C", "C", "C", "C", "C", "C", "C", "C", "C", "C", "C", "C", "C", "C", "C", "C", "C", "C", "C", "C", "C", "C", "C", "C", "C", "C", "C", "C", "C", "C", "C", "C", "C", "C", "C", "C", "C", "C", "C", "C", "C", "C", "C", "C", "C", "C", "C", "C", "C", "C", "C", "C", "C", "C", "C", "C", "C", "C", "C", "C", "C", "C", "C", "C", "C", "C", "C", "C", "C", "C", "C", "C", "C", "C", "C", "C", "C", "C", "C", "C", "C", "C", "C", "C", "C", "C", "C", "C", "C", "C", "C", "C", "C", "C", "C", "C", "C", "C", "C", "C"], "cell": [[8.894, -3.5576, -5.3364], [1.7788, 1.7788, 10.6728], [0.0, -10.6728, -3.5576]], "positions": [[8.79, -10.92, -5.31], [8.91, -12.5, -7.17], [9.73, -9.79, -2.68], [7.09, -12.56, -5.46], [11.56, -8.05, -2.72], [7.52, -10.72, -4.46], [11.56, -9.78, -0.9], [8.88, -12.49, -3.51], [7.99, -7.95, -2.63], [5.32, -10.66, -5.42], [9.79, -6.22, -2.67], [7.03, -8.72, -5.4], [11.58, -4.45, -2.67], [8.87, -7.08, -5.34], [9.78, -8.0, -0.9], [7.25, -10.66, -3.12], [11.56, -6.23, -0.9], [8.84, -8.82, -3.55], [11.56, -8.01, 0.89], [8.93, -10.68, -1.68], [6.23, -7.98, -0.86], [3.58, -10.67, -3.56], [8.01, -6.21, -0.88], [5.36, -8.9, -3.56], [9.79, -4.45, -0.89], [7.1, -7.08, -3.54], [11.56, -2.67, -0.88], [8.9, -5.33, -3.56], [8.01, -8.0, 0.89], [5.33, -10.66, -1.74], [9.78, -6.23, 0.89], [7.12, -8.85, -1.72], [11.56, -4.45, 0.89], [8.9, -7.09, -1.76], [9.77, -8.01, 2.66], [7.12, -10.67, 0.02], [11.55, -6.24, 2.68], [8.9, -8.89, 0.02], [11.48, -8.02, 4.5], [8.9, -10.68, 1.78], [4.45, -6.23, -0.87], [1.79, -8.89, -3.55], [6.23, -4.45, -0.89], [3.55, -7.12, -3.54], [7.99, -2.69, -0.9], [5.32, -5.33, -3.55], [9.77, -0.95, -0.87], [7.11, -3.59, -3.59], [4.45, -7.99, 0.9], [1.79, -10.68, -1.78], [6.23, -6.21, 0.89], [3.57, -8.88, -1.76], [8.01, -4.44, 0.89], [5.35, -7.11, -1.77], [9.78, -2.68, 0.9], [7.12, -5.33, -1.78], [11.54, -0.84, 0.84], [8.9, -3.56, -1.78], [6.22, -8.0, 2.66], [3.56, -10.67, 0.01], [8.0, -6.21, 2.65], [5.35, -8.89, 0.02], [9.78, -4.44, 2.66], [7.12, -7.1, 0.02], [11.57, -2.66, 2.66], [8.9, -5.33, 0.0], [7.99, -7.96, 4.41], [5.32, -10.67, 1.78], [9.75, -6.15, 4.41], [7.12, -8.89, 1.78], [11.56, -4.44, 4.45], [8.89, -7.11, 1.78], [9.63, -7.6, 6.21], [7.1, -10.69, 3.53], [11.54, -6.2, 6.23], [8.89, -8.9, 3.54], [4.46, -4.45, 0.89], [1.75, -7.11, -1.74], [6.25, -2.65, 0.89], [3.54, -5.36, -1.75], [8.07, -0.95, 1.08], [5.32, -3.58, -1.79], [4.46, -6.22, 2.65], [1.79, -8.91, 0.02], [6.23, -4.44, 2.67], [3.66, -7.13, 0.0], [8.01, -2.69, 2.71], [5.35, -5.33, 0.0], [9.82, -0.89, 2.71], [7.12, -3.56, 0.0], [6.22, -6.21, 4.44], [3.54, -8.88, 1.77], [7.99, -4.44, 4.45], [5.35, -7.11, 1.78], [9.79, -2.68, 4.45], [7.12, -5.32, 1.77], [11.58, -0.89, 4.45], [8.89, -3.56, 1.79], [7.95, -6.15, 6.22], [5.32, -8.89, 3.54], [9.77, -4.43, 6.23], [7.11, -7.1, 3.53], [11.57, -2.67, 6.22], [8.88, -5.3, 3.53], [2.68, -2.67, 0.89], [-0.05, -5.34, -1.77], [4.48, -0.87, 0.88], [1.76, -3.57, -1.76], [6.24, 0.9, 0.98], [3.56, -1.78, -1.78], [4.45, -2.67, 2.66], [1.62, -5.34, 0.01], [6.22, -0.89, 2.7], [3.56, -3.57, 0.01], [8.01, 0.9, 2.71], [5.4, -1.74, -0.03], [4.44, -4.45, 4.44], [1.64, -7.13, 1.78], [6.21, -2.67, 4.46], [3.67, -5.32, 1.79], [8.0, -0.89, 4.46], [5.36, -3.54, 1.77], [9.79, 0.89, 4.46], [7.13, -1.81, 1.86], [4.45, -6.23, 6.22], [1.78, -8.88, 3.56], [6.2, -4.43, 6.23], [3.55, -7.1, 3.54], [7.99, -2.68, 6.22], [5.35, -5.33, 3.56], [9.79, -0.92, 6.2], [7.11, -3.56, 3.58], [11.57, 0.88, 6.23], [8.9, -1.79, 3.58], [6.23, -6.23, 8.02], [3.57, -8.89, 5.33], [8.0, -4.43, 8.01], [5.34, -7.11, 5.33], [9.79, -2.67, 8.0], [7.08, -5.3, 5.34], [11.58, -0.9, 8.0], [8.88, -3.56, 5.33], [4.44, 0.9, 2.7], [1.79, -1.78, 0.0], [4.44, -0.89, 4.45], [1.79, -3.56, 1.76], [6.22, 0.89, 4.46], [3.58, -1.78, 1.77], [4.43, -2.67, 6.24], [1.77, -5.35, 3.53], [6.21, -0.9, 6.22], [3.56, -3.57, 3.54], [8.0, 0.88, 6.22], [5.33, -1.78, 3.57], [4.43, -4.46, 8.03], [1.8, -7.12, 5.35], [6.2, -2.68, 8.02], [3.56, -5.34, 5.33], [7.98, -0.96, 7.95], [5.32, -3.55, 5.35], [9.78, 0.77, 7.91], [7.1, -1.78, 5.34], [2.66, 2.71, 2.73], [0.01, -0.02, -0.01], [4.43, 0.9, 6.22], [1.79, -1.78, 3.55], [4.44, -0.9, 8.02], [1.78, -3.56, 5.33], [6.2, 0.89, 7.97], [3.55, -1.78, 5.34], [4.43, -2.72, 9.84], [1.78, -5.34, 7.12], [6.24, -0.89, 9.77], [3.55, -3.56, 7.13], [8.05, 0.89, 9.53], [5.32, -1.78, 7.12], [4.44, 2.67, 7.99], [1.78, -0.01, 5.34], [4.46, 0.89, 9.78], [1.77, -1.78, 7.12], [6.24, 2.66, 9.77], [3.55, 0.0, 7.12], [4.46, 2.68, 11.57], [1.78, 0.01, 8.89]]}}, "run_times": ["r²SCAN relaxation of the crystal's own cell in VASP (2 atoms): 37 s on 16 vCPUs (AMD EPYC).", "r²SCAN relaxation in VASP (184 atoms): 259 s on 32 vCPUs (AMD EPYC).", "a leg of a r²SCAN trajectory in VASP, 10 runs (184 atoms): 342 to 3,672 s each on 32 vCPUs (AMD EPYC, Intel Xeon).", "r²SCAN relaxation after a trajectory, in VASP (184 atoms): 860 s on 32 vCPUs (AMD EPYC).", "single points in VASP (r²SCAN, PBEsol, RPBE), 3 runs (184 atoms): 99 to 495 s each on 32 vCPUs (AMD EPYC, Intel Xeon).", "single point in VASP (r²SCAN), 7 runs (184 atoms): 162 to 521 s each on 32 vCPUs (AMD EPYC, Intel Xeon).", "single points in VASP (r²SCAN, HSE06), 3 runs (184 atoms): 513 to 965 s each on 32 vCPUs (AMD EPYC, Intel Xeon).", "r²SCAN single point in VASP, with Bader's charges by critic2 (184 atoms): 113 s on 32 vCPUs (AMD EPYC)."]}